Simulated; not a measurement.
{"film": "amorphous In–Ga–Zn oxide (In:Ga:Zn = 1:3:6)", "defect": "one added H", "method": "Plane-wave PAW DFT in VASP 6.6.1, with the potentials In_d, Ga_d_GW, Zn, O and H, at 450 eV, in a periodic amorphous cell of about 72 metal atoms, made self-consistent at the one k-point (¼, ¼, ¼). Each run begins with a rough one in PBEsol, which in a charged cell gives a BRMIX warning, as it starts from neutral atoms. Every run is a single point at a structure that r²SCAN relaxed in our DFT code, in a cell that a learned potential had quenched. A defect's structure is a minimum from a search about one site. It needn't be the lowest there, nor its charge the stable one. The cell has one defect for about 100 O, and a uniform background cancels any charge. Its O are matched to the perfect film's by the least movement, which also names any vacant site, and a distance from the defect is from the nearest of that site and its H. The O K edge is the absorption of X-rays by one O's 1s electron, in the dipole approximation, as the mean of three polarisations. The cell is made self-consistent, without spin, with a whole 1s electron or half of one taken from that O and from the cell, in the meta-GGA r²SCAN or LAK. With that density held, the empty levels are found at four special k-points. A line's energy is its level, plus the cost in total energy of the whole hole in the same functional, plus one constant for each method, which puts crystalline ZnO's highest peak at 537.6 eV, the median of seven published spectra, which span 1.1 eV. Lines are Gaussians, 1 eV wide at half height, and there are no vibrations or excitations of a second electron. Everything is for 528 to 548 eV. The edge is where the cross-section first reaches 0.25 Mb, the mean energy is weighted by it, and a peak is a maximum that stands out by 3% of the highest. An initial-state shift is the depth of r²SCAN's 1s level with no hole, less the mean in the perfect cell. For that, the levels of the half of the atoms that lie furthest from the defect are aligned with the perfect cell's. The O is the hydroxyl's, or at a vacancy the one within 4 Å whose level the vacancy changes most, up or down. It's compared with the O at the same site of the perfect film. A film's spectrum would be the mean over all its O. The initial-state shifts aren't corrected for the charged defect's periodic images or background. In, Ga and Zn count as bonded to O within 2.65, 2.35 and 2.5 Å, and to H within 2.45, 2.2 and 2.25, and H to O within 1.3.", "film's_making": "The film is modelled by 8 cubic, periodic and stoichiometric cells of 154 atoms, with no surface and no hydrogen of their own. A learned potential cooled each from a melt, at 10 K/ps from 1,900 to 700 K, at no pressure. r²SCAN relaxed the cells to zero pressure, though a cube keeps a shear stress of about 1 GPa, and aged them: it put a vacancy (neutral, and +2) or a proton at each O, or a hydride beside each metal atom, relaxed, undid that and relaxed again, and kept any form that was over 0.04 eV lower with no O–O or metal–metal bond. A wider search can still find lower ones. A sputtered or ALD film isn't made so, and its structure may differ.", "known_errors": "At three sites in r²SCAN with a whole hole, a 3×3×3 mesh in place of the four k-points changed the cross-section by 1% on average, and moved the edge and peaks by at most 0.1 eV, though a faint peak can come or go. No larger cell was tried, and no second code has repeated a spectrum.", "lab_check": "Six measured peaks of crystalline β-Ga₂O₃, In₂O₃ and Mg(OH)₂ were compared with our nearest ones. On the scale that we had fixed beforehand, from the highest peaks of ZnO and MgO, r²SCAN's with a whole hole were 1.0 eV off on average, or 30% of the peaks' spacing, which misses our bar of 15%. That matched different peaks of MgO, so after seeing the spectra we set the scale here on ZnO alone. On it the miss is 0.5 eV (15%) with a whole hole in either functional, which is no fresh test. Half a hole does as well on the oxides, but gives no separate first peak in the hydroxide. The heights weren't checked, and we found no measured spectrum of a film like these or of a defect.", "series": "O K edges: added H atoms in amorphous In–Ga–Zn oxide (In:Ga:Zn = 1:3:6)", "cell": {"name": "cell 3, site 127", "atoms_with_no_defect": "In7 Ga21 Zn42 O84", "side_Å": 12.53, "film's_density_g/cm³": 5.44}, "charge": "+1", "hydrogen_is": "a hydroxyl", "atoms_within_4_Å_of_the_defect_or_described_below,_by_their_numbers_in_this_cell,_xyz_in_Å": "H 154: 0.00 0.00 0.00; O 152: 0.28 -0.86 0.33; Ga 20: -0.57 -1.10 2.01; Zn 65: 0.31 -2.29 -1.16; O 77: 1.87 -0.24 -1.85; Zn 40: 2.69 0.24 -0.22; Zn 66: 0.30 0.23 -2.76; O 146: 2.18 1.55 0.97; O 87: -0.86 -1.30 -2.41; O 76: -0.09 0.44 2.85; Ga 12: 1.69 0.85 2.59; O 72: -2.37 -1.39 1.82; O 75: -3.31 0.22 -0.36; In 1: -2.90 -1.16 -1.85; O 127: -0.54 -3.67 -0.07; O 139: 2.62 -0.80 2.58; O 140: 0.10 -2.64 2.75; Zn 53: -2.21 -3.10 0.80; Ga 26: -3.65 -0.12 1.37; O 89: -1.17 3.08 2.10; O 121: -0.56 1.64 -3.52", "O": "atom 152", "is": "a hydroxyl's O", "neighbours_(and_how_many_O_each_metal_has)": "Ga at 1.89 Å (4 O), Zn at 2.06 Å (4 O); H at 0.965 Å", "from_the_defect_Å": 0.97, "in_the_perfect_film": "Ga at 1.83 Å (4 O), Zn at 1.95 Å (4 O), Zn at 1.95 Å (4 O)", "moved_from_there_Å": 0.44, "initial-state_shift_in_r²SCAN_eV": 0.94, "of_which_the_change_from_the_perfect_film_eV": 1.3, "absorption_in_the_perfect_film": {"cross-section_in_Mb_at_every_0.5_eV_from_528_eV": {"r²SCAN, whole hole": "0.00 0.00 0.00 0.00 0.00 0.00 0.02 0.07 0.16 0.34 0.59 0.84 0.96 0.99 0.95 0.98 1.05 1.01 0.88 0.75 0.73 0.68 0.59 0.51 0.42 0.38 0.38 0.37 0.36 0.39 0.39 0.40 0.45 0.48 0.44 0.40 0.38 0.38 0.39 0.38 0.35", "r²SCAN, half a hole": "0.00 0.00 0.00 0.00 0.01 0.02 0.05 0.11 0.20 0.33 0.50 0.66 0.80 0.85 0.86 1.00 1.18 1.30 1.17 1.01 0.97 0.89 0.79 0.66 0.56 0.53 0.49 0.45 0.47 0.47 0.48 0.53 0.58 0.54 0.50 0.46 0.44 0.43 0.43 0.40 0.41", "LAK, whole hole": "0.00 0.00 0.00 0.00 0.00 0.01 0.03 0.08 0.19 0.39 0.65 0.86 0.93 0.92 0.90 0.98 1.05 0.99 0.85 0.72 0.68 0.60 0.54 0.48 0.41 0.37 0.38 0.36 0.35 0.38 0.38 0.39 0.45 0.47 0.42 0.38 0.37 0.37 0.37 0.35 0.34"}, "peaks_in_eV_(and_Mb)": {"r²SCAN, whole hole": "534.4 (0.99), 536.1 (1.06), 544.4 (0.48)", "r²SCAN, half a hole": "536.5 (1.30), 544.0 (0.58)", "LAK, whole hole": "536.0 (1.05), 544.4 (0.47)"}, "edge_eV": {"r²SCAN, whole hole": 532.28, "r²SCAN, half a hole": 532.23, "LAK, whole hole": 532.16}, "mean_energy_eV": {"r²SCAN, whole hole": 538.68, "r²SCAN, half a hole": 539.0, "LAK, whole hole": 538.6}}, "absorption_with_the_defect": {"cross-section_in_Mb_at_every_0.5_eV_from_528_eV": {"r²SCAN, whole hole": "0.00 0.00 0.00 0.00 0.00 0.00 0.00 0.00 0.00 0.05 0.20 0.45 0.71 0.94 1.06 1.09 1.03 0.99 0.91 0.89 1.00 1.01 0.83 0.69 0.64 0.58 0.59 0.62 0.64 0.62 0.58 0.50 0.45 0.43 0.41 0.42 0.45 0.45 0.40 0.36 0.33", "r²SCAN, half a hole": "0.00 0.00 0.00 0.00 0.00 0.00 0.00 0.00 0.00 0.02 0.05 0.13 0.28 0.51 0.75 0.89 0.95 0.94 0.92 0.98 1.13 1.18 1.07 0.98 0.87 0.80 0.76 0.76 0.82 0.84 0.75 0.64 0.61 0.58 0.57 0.58 0.59 0.53 0.46 0.42 0.39", "LAK, whole hole": "0.00 0.00 0.00 0.00 0.00 0.00 0.00 0.00 0.01 0.12 0.39 0.63 0.73 0.81 0.87 0.92 0.94 0.96 0.92 0.88 0.98 1.01 0.83 0.68 0.60 0.53 0.55 0.61 0.64 0.61 0.56 0.50 0.45 0.42 0.41 0.42 0.44 0.43 0.39 0.35 0.33"}, "peaks_in_eV_(and_Mb)": {"r²SCAN, whole hole": "535.3 (1.09), 538.3 (1.04), 542.1 (0.64), 546.2 (0.46)", "r²SCAN, half a hole": "538.3 (1.18), 542.4 (0.84)", "LAK, whole hole": "536.5 (0.96), 538.3 (1.03), 541.9 (0.64), 546.2 (0.44)"}, "edge_eV": {"r²SCAN, whole hole": 533.11, "r²SCAN, half a hole": 533.92, "LAK, whole hole": 532.77}, "mean_energy_eV": {"r²SCAN, whole hole": 539.36, "r²SCAN, half a hole": 540.24, "LAK, whole hole": 539.31}}, "change_from_the_perfect_film_eV": {"edge": {"r²SCAN, whole hole": 0.83, "r²SCAN, half a hole": 1.69, "LAK, whole hole": 0.6}, "mean energy": {"r²SCAN, whole hole": 0.68, "r²SCAN, half a hole": 1.24, "LAK, whole hole": 0.71}}, "run_times": ["r²SCAN ground state, with core levels and field gradients, in VASP, 2 runs (154 to 155 atoms): 355 to 553 s each on 16 vCPUs (AMD EPYC).", "r²SCAN single point with a core hole, and its absorption at that density, in VASP, 2 runs (154 to 155 atoms): 1,703 to 2,804 s each on 16 vCPUs (AMD EPYC, Intel Xeon).", "r²SCAN single point with half a core hole, and its absorption at that density, in VASP, 2 runs (154 to 155 atoms): 1,290 to 2,381 s each on 16 vCPUs (AMD EPYC, Intel Xeon).", "LAK single point with a core hole, and its absorption at that density, in VASP, 2 runs (154 to 155 atoms): 1,870 to 2,336 s each on 16 vCPUs (AMD EPYC).", "LAK ground state, with core levels and field gradients, in VASP, 2 runs (154 to 155 atoms): 636 to 643 s each on 16 vCPUs (Intel Xeon)."]}